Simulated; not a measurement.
{"formula": "Na3Ca4(PO4)3(TeO3)", "space_group": "P6_3", "property": "band gap", "method": {"name": "HSE06, without phonons or spin–orbit coupling, but for the values that name the coupling", "program": "dft"}, "notes": ["The change that spin–orbit coupling makes to the gap is from HSE06 made self-consistent with it."], "values": {"band_gap_eV": 6.26, "gap_type": "direct", "valence_top_at": "K", "conduction_bottom_at": "K", "least_direct_gap_eV": 6.26, "band_gap_with_spin_orbit_eV": 6.24, "least_direct_gap_with_spin_orbit_eV": 6.24}, "structure": {"cell": {"a": 10.698, "c": 6.917}, "sites": [["Na", "6c", 0.1589, 0.3392, 0], ["Ca", "2a", 0, 0, 0.2679], ["Ca", "6c", 0.056, 0.5403, 0.7288], ["P", "6c", 0.1662, 0.8198, 0.4891], ["Te", "2b", "1/3", "2/3", 0.1727], ["O", "6c", 0.0598, 0.6634, 0.4302], ["O", "6c", 0.08, 0.9007, 0.5229], ["O", "6c", 0.0981, 0.3766, 0.3315], ["O", "6c", 0.161, 0.6157, 0.0404], ["O", "6c", 0.1903, 0.4261, 0.6788]], "relaxed_in": "r²SCAN", "starting_structure": "a calculated one from the Materials Cloud three-dimensional crystals database, as copied in the data set Massive Atomic Diversity"}, "ground_state": {"method": "r²SCAN", "program": "dft", "energy_above_hull_meV_per_atom": 0, "band_gap_eV": 5.27, "band_gap_with_spin_orbit_eV": 5.26, "magnetic_order": "none"}, "notes_on_the_results": {"on_the_method": {"known_error": "In our tests on 19 crystals other than halides to which it gave over 6 eV, HSE06 missed the measured gap, mostly an edge of absorption, by 0.65 eV on average, and was usually too narrow."}}, "run_times": {"this_property": ["HSE06 single point with band energies, 2 runs (52 atoms, 12 k-points): 41 s (bands at 1 k-point) and 2.0 min (bands at 4 k-points) on 16 vCPUs.", "HSE06+SOC single point with band energies (52 atoms, 12 k-points, bands at 1 k-point): 5.1 min on 32 vCPUs (AMD EPYC).", "Together these used 3.4 vCPU-hours."]}}